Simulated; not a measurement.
{"formula": "Cu5Si2S7", "space_group": "Cc", "property": "Bader charges", "method": {"name": "r²SCAN, with Bader's analysis of the density", "program": "our DFT code", "known_error": "In our tests on over 100 crystals, our DFT code's and VASP's mean charges of an element differed by 0.01 e in the median, and by about 0.3 e at most, in perchlorates, where our DFT code's match a calculation with all the electrons."}, "notes": ["Sites are numbered by element in the order of the structure's list, and are given only where an element's atoms differ by 0.05 e or more.", "A Bader charge is not an oxidation state: in a salt it's usually smaller, and in an alloy it also counts how the atoms share the space.", "Our own script averages the atoms' charges, and gives any maximum of the density on a bond between two like atoms of a non-metal or metalloid to those atoms.", "Electrons between the atoms, as in an electride, count as an atom's unless the density has a maximum there.", "The remaining notes are on the crystal's structure and ground state.", "A real form can lie above another if it is made at high pressure or temperature. DFT can also misrank two forms, as r²SCAN puts rutile above anatase, and hcp Co above bcc."], "caution": "The crystal's structure or ground state is in some doubt; see the notes after the results.", "structure": {"cell": {"a": 16.249, "b": 6.304, "c": 9.544, "beta": 92.19}, "sites": [["Cu", "4a", 0, 0.1464, 0], ["Cu", "4a", 0.0682, 0.3261, 0.3533], ["Cu", "4a", 0.2147, 0.3355, 0.0727], ["Cu", "4a", 0.2846, 0.1762, 0.4361], ["Cu", "4a", 0.4292, 0.1718, 0.1474], ["Si", "4a", 0.1395, 0.1713, 0.7077], ["Si", "4a", 0.3554, 0.3356, 0.7755], ["S", "4a", 0.0391, 0.3266, 0.802], ["S", "4a", 0.1076, 0.1491, 0.1593], ["S", "4a", 0.171, 0.3302, 0.5215], ["S", "4a", 0.2475, 0.1695, 0.8631], ["S", "4a", 0.3195, 0.3443, 0.2348], ["S", "4a", 0.3915, 0.1692, 0.5934], ["S", "4a", 0.4516, 0.3204, 0.9339]], "relaxed_in": "r²SCAN", "starting_structure": "a measured one from the Crystallography Open Database"}, "values": {"mean_charges_e": {"Cu": 0.58, "Si": 2.59, "S": -1.15}, "charges_of_unlike_sites_e": {"S1": -1.13, "S2": -1.13, "S3": -1.15, "S4": -1.26, "S5": -1.13, "S6": -1.13, "S7": -1.14}, "mean_basin_volumes_Å3": {"Cu": 13.3, "Si": 6.3, "S": 23.6}}, "ground_state": {"method": "r²SCAN", "program": "our DFT code", "energy_above_hull_meV_per_atom": 8, "magnetic_order": "none"}, "notes_on_the_results": {"notes": ["The remaining notes are on the crystal's structure and ground state.", "The crystal lies 8 meV per atom above another structure of this formula, one built by analogy with a form of Cu₅Sn₂S₇, in space group C2.", "The ground state's Fermi level lies about 0.2 eV below a gap of about 2.1 eV, with 2 holes between them for every 28 atoms."]}, "run_times": {"this_property": ["Our DFT code, r²SCAN single point with Bader charges (28 atoms, 192 k-points): 72 s on 16 vCPUs (AMD EPYC)."]}}